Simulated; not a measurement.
{"title": "an adsorbed AuCl taking Cl from the terrace, and leaving as AuCl₂, on Au(111) with 6 Cl on the cell's terrace", "sort": "a metal adatom's uptake of a ligand, and its desorption", "process": "chemical etching, by neutral molecules or atoms in a vacuum, with no ions, light or solvent", "equation": "*AuCl + *Cl → AuCl₂(g)", "notation": "A star marks an atom or group that is bound to the metal, and (g) one molecule in the gas. The adatom is written with every ligand that touches it, whether or not that also touches the terrace.", "surface": "Au(111), with one Au adatom as *AuCl, and 6 further Cl on the terrace in each cell (5.2 per nm²). A learned potential relaxed 228 arrangements, and DFT 3 of the lowest that have just those ligands on the adatom, a further Cl near it and a whole terrace. The lowest that kept those ligands and the terrace in DFT is used, and another form may be lower.", "series": [{"series": "A metal's adatom takes a ligand from the terrace and desorbs (the element that it takes: Cl; the atoms of that element that it already has: 1; its other ligands, which are O atoms: 0; the atoms of that element on the cell's terrace: 6)", "what_changes": "the metal and its face", "here": "Au on Au(111)"}, {"series": "A metal's adatom takes a ligand from the terrace and desorbs (the metal and its face: Au on Au(111); the element that it takes: Cl; its other ligands, which are O atoms: 0; the atoms of that element on the cell's terrace: 6)", "what_changes": "the atoms of that element that it already has", "here": 1}, {"series": "A metal's adatom takes a ligand from the terrace and desorbs (the metal and its face: Au on Au(111); the element that it takes: Cl; the atoms of that element that it already has: 1; its other ligands, which are O atoms: 0)", "what_changes": "the atoms of that element on the cell's terrace", "here": 6}], "method": {"slab": "The slab was cut from the bulk crystal, with 4 atomic layers. The lowest 2 are held at the bulk's places. For this record DFT relaxed all but the 32 held atoms of the slab's 72 (Au₆₅Cl₇), in a periodic cell of 11.60 by 11.60 Å at 120° (1.16 nm²) that is 25 Å high.", "dft": "Plane-wave PAW DFT, with a cutoff of 510 eV (around which the plane waves fade out), a 4×4 mesh of k-points shifted from Γ by 0.5 and 0.5 of a step, Gaussian smearing of 0.2 eV and a dipole correction. Each gas is one molecule in a box, at the same cutoff. Structures were converged on r²SCAN+rVV10's own forces, to 0.03 eV/Å unless a doubt says otherwise, by our optimiser, in which a learned potential only chooses the next point. Each energy is then a single point with a search for lower electronic states, magnetic ones included. The values in rev-vdW-DF2 and RPBE are such single points on r²SCAN+rVV10's structures, and not those methods' own minima or saddles. RPBE has no dispersion term, so can put a state that dispersion binds, as it does a large adsorbed molecule, far too high.", "search": "Paths were searched with the potential PET-MAD (PET-MAD-S 1.6, learned from r²SCAN without spin), with D3(BJ) added. From 8 choices of reacting atoms it relaxed 423 poses with the bonds half made, tried to climb from 62 of them to saddles, and drove the bonds from 40 other starts, and found 40 paths, repeats included. The choices were of these sorts: with Cl pulled along the terrace; with Cl pulled off the terrace. 3 of the lowest paths were then tried in DFT. Each saddle has a negative curvature in DFT, and was followed down on both sides. A lower path, or another reaction altogether, may exist. Beside those counts, a second search from 77 new starts, with another learned potential, offered DFT two further paths. DFT's choice at that stage came from it. Lastly, a learned potential tried 258 hops, turns and uptakes, in search of a lower route, with any minima that the terrace's symmetry or an exchange of like atoms relates taken as one. DFT sized 1 route, by a few steps of relaxation at new minima, and across the proposed modes of new saddles. The record gives the best that DFT then followed, with each saddle converged and followed down on both sides. Not every saddle's vibrations were calculated, and at those without, only a few directions were tested for a second negative curvature.", "zero_point_terms": "They are harmonic, from the vibrations of 8 atoms at and around the reacting bonds, with all the others held.", "warnings": "The optimiser's points go through the program's interface for dynamics, which can warn of a trajectory's energy whenever the search jumps to an unrelated structure. A real change of electronic state at a given structure shows against its single point, and is then listed as a doubt."}, "known_errors": ["This sort of step hasn't been checked against measurements. In a related check of 14 measured bonds of H, O, Cl and I atoms to metals, r²SCAN+rVV10 overbound by a mean 12% (28% in the four with a halogen), where RPBE erred by 5%.", "In 25 such steps whose site and path were searched again, from other seeds and harder, the barrier moved by a mean 0.09 eV (16%). It fell by 0.1 to 0.2 eV in four, and rose by 0.1 to 0.5 eV in six. ", "Energies are electronic ones, extrapolated to no smearing, with no zero-point, thermal or entropy terms and no spin–orbit coupling. They hold for this slab and coverage, and the slab's size wasn't varied for this case.", "The adatom stands for one that a step edge, an ion or earlier etching has supplied, and the cost of making it isn't included. Real metals often etch through a thicker reacted layer, or as dimers and trimers, which weren't calculated."], "doubts": ["The leaving molecule has an open shell, for which semilocal DFT without spin–orbit coupling is less sure. That bears only on the energies to the gas.", "The slab lacks the real face's herringbone reconstruction.", "Some of these results are doubtful; see the notes after them."], "reacting_bonds": {"mechanism_searched": "The adatom binds one more Cl, which may also stay bound to the terrace. The path ends at the adsorbed AuCl₂, if that has a minimum, and the desorption is then given only as an energy.", "bonds_to_form": ["Au65–Cl67"], "bonds_free_to_break_or_stay": ["Au62–Cl67"]}, "outcome": "6 saddles were found on the path. The step's largest rise is from the path's end to the products apart. At the path's end the new ligand is on 1 terrace atom.", "values": [{"quantity": "barrier", "definition": "The energy of saddle 6 less that of the surface before the step. It's the path's largest rise from a minimum to a later saddle.", "eV": {"r²SCAN+rVV10": 0.13, "rev-vdW-DF2": 0.17, "RPBE": 0.32}, "agreement": "The slab's 2 methods with dispersion span 0.04 eV, or 31% of r²SCAN+rVV10's value.", "zero_point_term_to_add_eV": {"r²SCAN+rVV10": -0.01}}, {"quantity": "reverse barrier", "definition": "The energy of saddle 6 less that of the path's end. It's the largest such rise on the way back from the path's end, from a minimum that has the new bond, and before any clearly lower one that lacks it.", "eV": {"r²SCAN+rVV10": 0.87, "rev-vdW-DF2": 0.86, "RPBE": 0.86}, "agreement": "The slab's 2 methods with dispersion span 0.01 eV, or 1% of r²SCAN+rVV10's value.", "zero_point_term_to_add_eV": {"r²SCAN+rVV10": -0.02}}, {"quantity": "largest rise", "definition": "Each method's own largest rise from one state to a later one, between the reactants and the products, among the states that it calculated. In r²SCAN+rVV10 it's from the path's end to the products apart.", "eV": {"r²SCAN+rVV10": 2.86, "rev-vdW-DF2": 2.43, "RPBE": 1.06}, "agreement": "The slab's 2 methods with dispersion span 0.43 eV, or 15% of r²SCAN+rVV10's value.", "zero_point_term_to_add_eV": {"r²SCAN+rVV10": -0.02}}, {"quantity": "reaction energy", "definition": "The energy of the products apart less that of the surface before the step. It's negative where the step releases energy. The surface after is the lowest of 3 relaxed forms.", "eV": {"r²SCAN+rVV10": 2.12, "rev-vdW-DF2": 1.74, "RPBE": 0.52}, "agreement": "The slab's 2 methods with dispersion agree on the sign, and span 0.38 eV, or 18% of r²SCAN+rVV10's value. RPBE, without dispersion, has the same sign as r²SCAN+rVV10.", "zero_point_term_to_add_eV": {"r²SCAN+rVV10": -0.01}}, {"quantity": "reaction energy before anything leaves", "definition": "The energy of the path's end less that of the surface before the step. The path's end may not be the adsorbed product's lowest form.", "eV": {"r²SCAN+rVV10": -0.74, "rev-vdW-DF2": -0.7, "RPBE": -0.54}, "agreement": "The slab's 2 methods with dispersion agree on the sign, and span 0.04 eV, or 5% of r²SCAN+rVV10's value. RPBE, without dispersion, has the same sign as r²SCAN+rVV10.", "zero_point_term_to_add_eV": {"r²SCAN+rVV10": 0.01}}, {"quantity": "desorption energy of what leaves", "definition": "The energy of the products apart less that of the path's end. It includes the surface's relaxation afterwards, and no barrier to it was searched for. The path's end may not be the adsorbed product's lowest form.", "eV": {"r²SCAN+rVV10": 2.86, "rev-vdW-DF2": 2.43, "RPBE": 1.06}, "agreement": "The slab's 2 methods with dispersion agree on the sign, and span 0.43 eV, or 15% of r²SCAN+rVV10's value. RPBE, without dispersion, has the same sign as r²SCAN+rVV10.", "zero_point_term_to_add_eV": {"r²SCAN+rVV10": -0.02}}, {"quantity": "reaction energy to the lowest adsorbed product found", "definition": "The energy of the lowest adsorbed product of a separate search, to which no path is given, less that of the surface before the step. In it the adatom is on 2 terrace atoms, and has Cl at 2.29 Å (on 1 terrace atom) and Cl at 2.29 Å (on 1 terrace atom).", "eV": {"r²SCAN+rVV10": -0.82, "rev-vdW-DF2": -0.76, "RPBE": -0.62}, "agreement": "The slab's 2 methods with dispersion agree on the sign, and span 0.06 eV, or 7% of r²SCAN+rVV10's value. RPBE, without dispersion, has the same sign as r²SCAN+rVV10.", "zero_point_term_to_add_eV": {"r²SCAN+rVV10": 0.01}}, {"quantity": "desorption energy from the lowest adsorbed product found", "definition": "The energy of the products apart less that of this adsorbed product. No barrier to it was searched for.", "eV": {"r²SCAN+rVV10": 2.94, "rev-vdW-DF2": 2.5, "RPBE": 1.14}, "agreement": "The slab's 2 methods with dispersion agree on the sign, and span 0.44 eV, or 15% of r²SCAN+rVV10's value. RPBE, without dispersion, has the same sign as r²SCAN+rVV10.", "zero_point_term_to_add_eV": {"r²SCAN+rVV10": -0.02}}], "rate_constants": {"about": "log₁₀ of rates in s⁻¹ over one saddle at one site, by harmonic transition-state theory. Each takes its method's energies, and r²SCAN+rVV10's quantum vibrations of the atoms that the zero-point terms cover, with those under 50 cm⁻¹ raised to that. The spread is that of the methods with dispersion. It isn't the whole error, since tunnelling, other paths, anharmonic motion and the other atoms' entropy are left out. None is given where a barrier is too low for the theory, or from a molecule that the method binds by under 3kT. They haven't been checked against measurements, and aren't rates of growth or etching.", "tables": [{"of": "From the surface before the step over saddle 6. The products lie above this saddle, so the whole step can be far slower.", "rates": [{"celsius": 25, "log10_per_second": {"r²SCAN+rVV10": 10.5, "rev-vdW-DF2": 9.9, "RPBE": 7.3}, "spread_in_decades": 0.6}, {"celsius": 250, "log10_per_second": {"r²SCAN+rVV10": 11.4, "rev-vdW-DF2": 11.1, "RPBE": 9.6}, "spread_in_decades": 0.3}, {"celsius": 600, "log10_per_second": {"r²SCAN+rVV10": 11.9, "rev-vdW-DF2": 11.7, "RPBE": 10.9}, "spread_in_decades": 0.2}]}, {"of": "Backwards from the path's end over saddle 6.", "rates": [{"celsius": 25, "log10_per_second": {"r²SCAN+rVV10": -1.4, "rev-vdW-DF2": -1.3, "RPBE": -1.2}, "spread_in_decades": 0.1}, {"celsius": 250, "log10_per_second": {"r²SCAN+rVV10": 4.9, "rev-vdW-DF2": 4.9, "RPBE": 5.0}, "spread_in_decades": 0.0}, {"celsius": 600, "log10_per_second": {"r²SCAN+rVV10": 8.2, "rev-vdW-DF2": 8.3, "RPBE": 8.3}, "spread_in_decades": 0.1}]}]}, "notes": ["Where two minima follow each other on the path, the saddle between them wasn't located. They can differ in conformation or in bonding.", "In the surface after the step the other adsorbed Cl atoms are in the lowest arrangement that was relaxed for this record, so the energies to the gas include their rearranging.", "rev-vdW-DF2's values are less sure, since the program warned of the leaving gas (fractionally occupied shell)."], "states": {"about": "All of these are r²SCAN+rVV10's, unless a key names another method. An atom's number is its place in the cell, and a bonded neighbour is any atom within about 1.3 times the sum of the covalent radii, which at a saddle can be a mere contact. Energies count from the surface before the step, with any arriving gas far away. An imaginary wavenumber is from DFT's curvature along a direction that the optimiser's model gave, so its size is a lower limit. Atoms' moments are Hirshfeld's. Where a molecule has no bound empty level, its LUMO is a state of its box. A d band's centre is taken from 10 eV below the Fermi level to 5 eV above. The dipole is the whole cell's, and is positive where its positive end is on top.", "in_order": [{"state": "the surface before the step", "is": "a minimum", "energy_eV": 0.0, "lengths_Å": {"Au65–Cl67": 4.53, "Au62–Cl67": 2.52}, "bonded_neighbours_Å": {"Au62": "Cl67 2.52, 9 Au at 2.82 to 3.01", "Au65": "Cl66 2.24, Au52 2.70, Au51 2.70, Au56 2.70", "Cl67": "Au62 2.52, Au50 2.56"}, "bader_charges_e": {"Au62": 0.13, "Au65": 0.22, "Cl67": -0.37}, "work_function_eV": 6.82, "d_band_centres_from_the_fermi_level_eV": {"Au62": -3.79, "Au65": -3.06}, "dipole_e_Å": -1.02}, {"state": "the path's start", "is": "a minimum", "energy_eV": 0.0, "lengths_Å": {"Au65–Cl67": 4.53, "Au62–Cl67": 2.52}}, {"state": "saddle 1", "is": "a saddle", "energy_eV": 0.06, "lengths_Å": {"Au65–Cl67": 3.7, "Au62–Cl67": 2.43}, "angles_deg": {"Au62–Cl67–Au65": 110}, "imaginary_wavenumber_per_cm": 18, "bonded_neighbours_Å": {"Au62": "Cl67 2.43, 9 Au at 2.83 to 2.98", "Au65": "Cl66 2.24, Au56 2.68, Au52 2.69, Au51 2.72", "Cl67": "Au62 2.43"}, "bader_charges_e": {"Au62": 0.14, "Au65": 0.23, "Cl67": -0.39}, "work_function_eV": 6.84, "dipole_e_Å": -1.03}, {"state": "intermediate 1", "is": "a minimum", "energy_eV": 0.06, "lengths_Å": {"Au65–Cl67": 3.63, "Au62–Cl67": 2.43}, "other_bonds_since_the_reactants": "Au50–Cl71 formed, and Au50–Cl67 parted"}, {"state": "saddle 2", "is": "a saddle", "energy_eV": 0.09, "lengths_Å": {"Au65–Cl67": 3.6, "Au62–Cl67": 2.43}, "angles_deg": {"Au62–Cl67–Au65": 115}, "imaginary_wavenumber_per_cm": 19, "bonded_neighbours_Å": {"Au62": "Cl67 2.43, 9 Au at 2.82 to 3.00", "Au65": "Cl66 2.24, Au56 2.68, Au52 2.68, Au51 2.73", "Cl67": "Au62 2.43, Au51 2.82"}, "bader_charges_e": {"Au62": 0.14, "Au65": 0.23, "Cl67": -0.39}, "work_function_eV": 6.83, "dipole_e_Å": -1.02, "other_bonds_since_the_reactants": "Au50–Cl71 and Au51–Cl67 formed, and Au50–Cl67 parted"}, {"state": "intermediate 2", "is": "a minimum", "energy_eV": 0.08, "lengths_Å": {"Au65–Cl67": 3.63, "Au62–Cl67": 2.42}, "other_bonds_since_the_reactants": "Au50–Cl71 formed, and Au50–Cl67 parted"}, {"state": "saddle 3", "is": "a saddle", "energy_eV": 0.08, "lengths_Å": {"Au65–Cl67": 3.59, "Au62–Cl67": 2.42}, "angles_deg": {"Au62–Cl67–Au65": 114}, "imaginary_wavenumber_per_cm": 18, "bonded_neighbours_Å": {"Au62": "Cl67 2.42, 9 Au at 2.82 to 2.97", "Au65": "Cl66 2.24, Au52 2.68, Au56 2.68, Au51 2.73", "Cl67": "Au62 2.42"}, "bader_charges_e": {"Au62": 0.14, "Au65": 0.23, "Cl67": -0.39}, "work_function_eV": 6.84, "dipole_e_Å": -1.03, "other_bonds_since_the_reactants": "Au50–Cl71 formed, and Au50–Cl67 parted"}, {"state": "intermediate 3", "is": "a minimum", "energy_eV": -0.02, "lengths_Å": {"Au65–Cl67": 3.76, "Au62–Cl67": 2.51}, "other_bonds_since_the_reactants": "Au50–Cl71, Au54–Cl70, Au63–Cl67 and Au64–Cl72 formed, and Au50–Cl67, Au54–Cl71, Au63–Cl72 and Au64–Cl69 parted"}, {"state": "saddle 4", "is": "a saddle", "energy_eV": 0.02, "lengths_Å": {"Au65–Cl67": 3.72, "Au62–Cl67": 2.51}, "angles_deg": {"Au62–Cl67–Au65": 104}, "imaginary_wavenumber_per_cm": 26, "bonded_neighbours_Å": {"Au62": "Cl67 2.51, 9 Au at 2.82 to 3.01", "Au65": "Cl66 2.24, Au56 2.68, Au52 2.69, Au51 2.70", "Cl67": "Au62 2.51, Au63 2.59"}, "bader_charges_e": {"Au62": 0.14, "Au65": 0.23, "Cl67": -0.38}, "work_function_eV": 6.83, "dipole_e_Å": -1.02, "other_bonds_since_the_reactants": "Au63–Cl67 and Au64–Cl72 formed, and Au50–Cl67, Au63–Cl72 and Au64–Cl69 parted"}, {"state": "intermediate 4", "is": "a minimum", "energy_eV": 0.0, "lengths_Å": {"Au65–Cl67": 3.69, "Au62–Cl67": 2.49}, "other_bonds_since_the_reactants": "Au50–Cl69, Au63–Cl67 and Au64–Cl72 formed, and Au50–Cl67, Au63–Cl72 and Au64–Cl69 parted"}, {"state": "saddle 5", "is": "a saddle", "energy_eV": 0.02, "lengths_Å": {"Au65–Cl67": 3.74, "Au62–Cl67": 2.45}, "angles_deg": {"Au62–Cl67–Au65": 107}, "imaginary_wavenumber_per_cm": 21, "bonded_neighbours_Å": {"Au62": "Cl67 2.45, 9 Au at 2.81 to 3.00", "Au65": "Cl66 2.24, Au56 2.69, Au52 2.69, Au51 2.70", "Cl67": "Au62 2.45, Au63 2.71"}, "bader_charges_e": {"Au62": 0.14, "Au65": 0.23, "Cl67": -0.38}, "work_function_eV": 6.82, "dipole_e_Å": -1.02, "other_bonds_since_the_reactants": "Au50–Cl69, Au63–Cl67 and Au64–Cl72 formed, and Au50–Cl67 and Au64–Cl69 parted"}, {"state": "intermediate 5", "is": "a minimum", "energy_eV": 0.0, "lengths_Å": {"Au65–Cl67": 3.62, "Au62–Cl67": 2.41}, "other_bonds_since_the_reactants": "Au50–Cl69, Au59–Cl71 and Au64–Cl72 formed, and Au50–Cl67, Au59–Cl72 and Au64–Cl69 parted"}, {"state": "intermediate 6", "is": "a minimum", "energy_eV": 0.02, "lengths_Å": {"Au65–Cl67": 3.6, "Au62–Cl67": 2.42}, "other_bonds_since_the_reactants": "Au50–Cl69, Au59–Cl71 and Au64–Cl72 formed, and Au50–Cl67, Au54–Cl71, Au59–Cl72 and Au64–Cl69 parted"}, {"state": "saddle 6", "is": "a saddle", "energy_eV": 0.13, "lengths_Å": {"Au65–Cl67": 2.93, "Au62–Cl67": 2.64}, "angles_deg": {"Au62–Cl67–Au65": 121}, "imaginary_wavenumber_per_cm": 75, "bonded_neighbours_Å": {"Au62": "Cl67 2.64, 9 Au at 2.82 to 2.97", "Au65": "Cl66 2.26, Au51 2.68, Au56 2.72, Au52 2.75", "Cl67": "Au62 2.64, Au51 2.68"}, "bader_charges_e": {"Au62": 0.12, "Au65": 0.3, "Cl67": -0.41}, "work_function_eV": 6.6, "dipole_e_Å": -0.87, "other_bonds_since_the_reactants": "Au50–Cl69, Au51–Cl67, Au54–Cl70, Au59–Cl71 and Au64–Cl72 formed, and Au50–Cl67, Au54–Cl71, Au59–Cl72 and Au64–Cl69 parted"}, {"state": "the path's end", "is": "a minimum", "energy_eV": -0.74, "lengths_Å": {"Au65–Cl67": 2.3, "Au62–Cl67": 3.94}, "bonded_neighbours_Å": {"Au62": "Cl68 2.71, 9 Au at 2.81 to 2.97", "Au65": "Cl66 2.29, Cl67 2.30, Au56 2.85, Au52 2.88", "Cl67": "Au65 2.30, Au51 2.59"}, "bader_charges_e": {"Au62": 0.11, "Au65": 0.41, "Cl67": -0.36}, "work_function_eV": 6.16, "dipole_e_Å": -0.58, "other_bonds_since_the_reactants": "Au50–Cl69, Au51–Cl67, Au53–Cl66, Au59–Cl70, Au60–Cl71, Au62–Cl68 and Au64–Cl72 formed, and Au50–Cl67, Au51–Au65, Au53–Cl70, Au54–Cl71, Au59–Cl72, Au60–Cl68 and Au64–Cl69 parted"}, {"state": "the surface after the step", "is": "a minimum", "bonded_neighbours_Å": {"Au62": "Cl70 2.68, 9 Au at 2.80 to 3.11"}, "bader_charges_e": {"Au62": 0.14}, "work_function_eV": 6.06, "dipole_e_Å": -0.52}, {"state": "the leaving gas", "is": "a molecule of AuCl₂", "lengths_Å": {"Au65–Cl67": 2.2}, "bonded_neighbours_Å": {"Au65": "Cl67 2.20, Cl66 2.20", "Cl67": "Au65 2.20"}, "bader_charges_e": {"Au65": 0.54, "Cl67": -0.27}, "moments_muB": {"molecule": 1.0, "Au65": 0.34, "Cl66": 0.33, "Cl67": 0.33}, "homo_lumo_gap_eV": {"r²SCAN+rVV10": 0.26}}]}, "structures": {"about": "Positions in Å of the reacting groups and the atoms that hold them, with the vacuum along +z. The minima and saddles are r²SCAN+rVV10's. The slab is periodic in its plane, so two bonded atoms may be printed a cell apart.", "the path's start": "Au50 4.39 -0.83 13.02; Au51 2.90 1.65 13.03; Au52 1.44 4.19 13.04; Au53 2.90 6.57 13.15; Au56 4.37 4.19 13.03; Au62 1.38 -0.81 13.10; Au63 0.11 1.72 13.16; Au65 2.91 3.34 15.13; Cl66 2.93 3.33 17.37; Cl67 2.90 -1.19 15.07", "saddle 1": "Au50 4.36 -0.82 13.07; Au51 2.96 1.69 13.12; Au52 1.46 4.17 13.02; Au53 2.90 6.55 13.14; Au56 4.44 4.19 13.03; Au62 1.46 -0.89 13.06; Au63 0.12 1.71 13.11; Au65 2.95 3.49 15.15; Cl66 3.03 3.78 17.37; Cl67 2.28 -0.15 15.22", "saddle 2": "Au50 4.33 -0.87 13.06; Au51 2.95 1.69 13.15; Au52 1.40 4.17 13.02; Au53 2.91 6.52 13.14; Au56 4.42 4.16 13.01; Au62 1.47 -0.92 13.08; Au63 0.08 1.70 13.10; Au65 2.92 3.55 15.15; Cl66 2.81 3.91 17.35; Cl67 1.94 0.08 15.24", "saddle 3": "Au50 4.32 -0.86 13.05; Au51 2.93 1.69 13.14; Au52 1.39 4.18 13.03; Au53 2.91 6.54 13.13; Au56 4.39 4.16 13.00; Au62 1.46 -0.89 13.09; Au63 0.06 1.70 13.08; Au65 2.90 3.53 15.15; Cl66 2.83 3.90 17.35; Cl67 1.80 0.12 15.26", "saddle 4": "Au50 4.31 -0.83 13.04; Au51 2.90 1.64 13.06; Au52 1.42 4.14 13.08; Au53 2.87 6.54 13.12; Au56 4.35 4.17 13.00; Au62 1.49 -0.92 13.12; Au63 0.00 1.70 13.06; Au65 2.96 3.36 15.14; Cl66 3.04 3.37 17.38; Cl67 0.76 0.36 15.15", "saddle 5": "Au50 4.28 -0.79 13.08; Au51 2.85 1.66 13.06; Au52 1.40 4.13 13.08; Au53 2.84 6.55 13.11; Au56 4.36 4.19 13.03; Au62 1.45 -0.98 13.09; Au63 0.02 1.66 13.11; Au65 2.94 3.37 15.15; Cl66 3.16 3.54 17.38; Cl67 0.96 0.20 15.19", "saddle 6": "Au50 4.30 -0.82 13.08; Au51 2.87 1.63 13.02; Au52 1.43 4.15 13.03; Au53 2.86 6.57 13.09; Au56 4.40 4.23 13.05; Au62 1.43 -0.90 13.14; Au63 0.00 1.69 13.09; Au65 2.95 3.26 15.14; Cl66 3.42 4.91 16.62; Cl67 2.10 0.46 15.30", "the path's end": "Au50 4.26 -0.81 13.11; Au51 2.87 1.68 13.07; Au52 1.46 4.17 13.04; Au53 2.88 6.68 13.07; Au56 4.34 4.17 13.02; Au62 1.42 -0.82 13.10; Au63 -0.01 1.60 13.11; Au65 2.96 4.06 15.51; Cl66 2.99 6.35 15.65; Cl67 2.93 1.77 15.65"}, "notes_on_the_results": {"doubts": ["By intermediate 3, Au54–Cl70 formed, and Au64–Cl69 parted too. The equation doesn't show that, and the energies include it.", "By intermediate 5, Au59–Cl71 formed too. The equation doesn't show that, and the energies include it.", "By intermediate 6, Au54–Cl71 parted too. The equation doesn't show that, and the energies include it."]}, "run_times": ["search for an adatom's site with the learned potential PET-MAD and D3(BJ), 2 runs (72 atoms): 810 to 865 s each on 16 vCPUs (AMD EPYC).", "r²SCAN+rVV10 relaxation, with the learned potential PET-MAD choosing the steps, 10 runs (72 atoms): 104 to 620 s each on 32 vCPUs (AMD EPYC, AMD EPYC 9755, Intel Xeon).", "r²SCAN+rVV10 single point, with a search for lower electronic states, 27 runs (72 atoms): 323 to 1,342 s each on 32 vCPUs (AMD EPYC, AMD EPYC 9755, Intel Xeon).", "r²SCAN+rVV10 relaxations of a molecule in the DFT code, from several shapes and spins (3 atoms): 1,395 s on 8 vCPUs (AMD EPYC).", "starts for a second search with the learned potential PET-MAD and D3(BJ), 2 runs (72 atoms): 238 to 295 s each on 8 vCPUs (AMD EPYC, Intel Xeon).", "searches for saddles and their ends with a learned potential, and not DFT, 7 runs (72 atoms): 35 to 71 s each on one shared H100.", "single points on a second search's paths with the learned potential PET-MAD and D3(BJ), 2 runs (72 atoms): 33 to 109 s each on 4 vCPUs (AMD EPYC, Intel Xeon).", "search for the step's paths with the learned potential PET-MAD and D3(BJ), 2 runs (72 atoms): 1,714 to 3,254 s each on 16 vCPUs (AMD EPYC).", "r²SCAN+rVV10 search for saddles and their ends in the DFT code, with the learned potential PET-MAD choosing the steps, 2 runs (72 atoms): 3,503 to 11,414 s each on 32 vCPUs (AMD EPYC 9755, Intel Xeon).", "relaxations with the learned potential PET-MAD and D3(BJ) (69 atoms): 422 s on 8 vCPUs (AMD EPYC).", "r²SCAN+rVV10 relaxation, with the learned potential PET-MAD choosing the steps, 3 runs (69 atoms): 736 to 2,199 s each on 16 vCPUs (Intel Xeon).", "r²SCAN+rVV10 single point, with a search for lower electronic states, 3 runs (69 atoms): 580 to 1,013 s each on 16 vCPUs (AMD EPYC, Intel Xeon).", "r²SCAN+rVV10 relaxation of a molecule in the DFT code, with the learned potential PET-MAD choosing the steps, 2 runs (3 atoms): 200 to 257 s each on 8 vCPUs (AMD EPYC, Intel Xeon).", "r²SCAN+rVV10 single point of a molecule in the DFT code, with a search for lower electronic states, 2 runs (3 atoms): 51 to 328 s each on 8 vCPUs (AMD EPYC, Intel Xeon).", "rev-vdW-DF2 single point of a molecule in the DFT code, with a search for lower electronic states (3 atoms): 81 s on 8 vCPUs (Intel Xeon).", "RPBE single point of a molecule in the DFT code, with a search for lower electronic states (3 atoms): 109 s on 8 vCPUs (Intel Xeon).", "rev-vdW-DF2 single point, with a search for lower electronic states, 2 runs (72 atoms): 303 to 470 s each on 32 vCPUs (AMD EPYC, AMD EPYC 9755).", "RPBE single point, with a search for lower electronic states, 2 runs (72 atoms): 240 to 450 s each on 32 vCPUs (AMD EPYC 9755, Intel Xeon).", "rev-vdW-DF2 single points on 4 structures in the DFT code, with a search for lower electronic states (72 atoms): 1,155 s on 32 vCPUs (Intel Xeon).", "RPBE single points on 4 structures in the DFT code, with a search for lower electronic states (72 atoms): 1,703 s on 32 vCPUs (AMD EPYC 9755).", "r²SCAN+rVV10 force constants by finite differences in the DFT code (69 atoms): 2,196 s on 16 vCPUs (Intel Xeon 6975P-C).", "r²SCAN+rVV10 force constants by finite differences in the DFT code, 7 runs (72 atoms): 1,550 to 3,023 s each on 32 vCPUs (AMD EPYC 9755, Intel Xeon).", "r²SCAN+rVV10 force constants by finite differences in the DFT code (3 atoms): 394 s on 8 vCPUs (Intel Xeon).", "relaxations with a learned potential, and not DFT (72 atoms): 1 s on one shared H100.", "r²SCAN+rVV10 rough relaxation of a proposed saddle across its mode in the DFT code, with the learned potential PET-MAD choosing the steps, 6 runs (72 atoms): 137 to 311 s each on 32 vCPUs (AMD EPYC 9755).", "r²SCAN+rVV10 rough relaxation of a proposed minimum in the DFT code, with the learned potential PET-MAD choosing the steps, 5 runs (72 atoms): 131 to 266 s each on 32 vCPUs (AMD EPYC 9755, Intel Xeon 6975P-C).", "rev-vdW-DF2 single points on 8 structures in the DFT code, with a search for lower electronic states (72 atoms): 3,109 s on 32 vCPUs (AMD EPYC 9755).", "RPBE single points on 8 structures in the DFT code, with a search for lower electronic states (72 atoms): 3,159 s on 32 vCPUs (AMD EPYC 9755)."]}